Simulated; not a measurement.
{"formula": "CaLa2ZrO6", "space_group": "R3", "property": "effective masses", "method": {"name": "r²SCAN without spin–orbit coupling or phonons, as the bare bands' conductivity masses, averaged over each edge's carriers at 300 K", "program": "The DFT code and BoltzTraP2 26.3.1"}, "notes": ["A carrier's mass is the harmonic mean over directions.", "The distance to the next band is the least at one k-point, among the states within 0.1 eV of the edge.", "Coordinates of k are in the reciprocal axes of the conventional cell.", "The remaining notes are on the crystal's structure and ground state.", "The gap in r²SCAN is typically 20 to 30% too narrow, by our tests."], "caution": "Some of these results are doubtful; see the notes after them.", "structure": {"cell": {"a": 5.931, "c": 14.764}, "sites": [["Ca", "3a", 0, 0, 0], ["La", "3a", 0, 0, 0.2303], ["La", "3a", 0, 0, 0.7289], ["Zr", "3a", 0, 0, 0.5032], ["O", "9b", 0.0011, 0.3946, 0.7703], ["O", "9b", 0.0302, 0.7411, 0.5982]], "relaxed_in": "r²SCAN", "starting_structure": "a calculated one from the Alexandria database"}, "values": {"electron_mass_mₑ": 8.7, "electron_masses_by_direction_mₑ": {"in the ab plane": 9.2, "along c": 8.0}, "electron_density_of_states_mass_mₑ": 16, "effective_density_of_conduction_states_at_300_K_per_cm3": 1.6e+21, "conduction_bottom_at": "Γ", "distance_to_the_next_conduction_band_eV": 0.12, "hole_mass_mₑ": 3.5, "hole_masses_by_direction_mₑ": {"in the ab plane": 2.5, "along c": 16}, "hole_density_of_states_mass_mₑ": 12, "effective_density_of_valence_states_at_300_K_per_cm3": 1.1e+21, "valence_top_at": "near k = (0.49, −0.43, 0.34)", "distance_to_the_next_valence_band_eV": 0.05}, "ground_state": {"method": "r²SCAN", "program": "dft", "energy_above_hull_meV_per_atom": 23, "magnetic_order": "none"}, "notes_on_the_results": {"on_the_method": {"known_error": "We have no test on bands as narrow as its electrons' and holes', whose masses depend strongly on the functional, and whose real carriers often hop as small polarons."}}, "run_times": {"this_property": ["r²SCAN single point with band energies, 2 runs (10 atoms, 4×4×4 k-mesh): 6 s (bands at 1 k-point) and 12 s (bands at 60 k-points) on 4 vCPUs (Intel Xeon).", "r²SCAN single point with band energies, 4 runs (10 atoms, 4×4×4 k-mesh): from 12 s (bands at 291 k-points) to 18 s (bands at 320 k-points) on 16 vCPUs (Intel Xeon), summing to 57 s.", "BoltzTraP2, band interpolation and Boltzmann transport (10 atoms, 10 bands, 574 irreducible k-points): 12 s on 4 vCPUs (Intel Xeon).", "Together these used 17 vCPU-minutes."]}}